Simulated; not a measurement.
{"formula": "VMn2Pd9", "space_group": "P4/mmm", "property": "magnetic ground state among collinear orders", "method": {"name": "r²SCAN", "program": "dft", "known_error": "On metals of V to Ni other than oxides and halides in our tests, it told rightly whether a magnet has a net moment or is an antiferromagnet in 82 of 96, made strong magnets' net moments 14% too large on average, and gave moments to 13 of 22 that have no magnetic order. Its competing phases and elements may have used any of our builds. Put on one zero, their energies agreed within 0.13 meV per atom in nine of ten, but about one magnetic run in fifty ended in another state."}, "notes": ["The moments are spins alone, and a site's is that within a sphere whose radius is about 0.4 of its atom's shortest bond.", "A label such as Pd1 counts that element's sites, in the structure's order.", "Moments that are too large can reverse the polarisation's sign, as they do in iron.", "In our tests r²SCAN made most magnetic metals' net moments too large, a few by over half. A weak moment can be several times too large, and even a large one may not be real."], "caution": "Some of these results are doubtful; see the notes after them.", "structure": {"cell": {"a": 3.887, "c": 11.704}, "sites": [["V", "1a", 0, 0, 0], ["Mn", "2g", 0, 0, 0.3359], ["Pd", "1c", 0.5, 0.5, 0], ["Pd", "2e", 0, 0.5, 0.5], ["Pd", "2h", 0.5, 0.5, 0.3308], ["Pd", "4i", 0, 0.5, 0.1625]], "relaxed_in": "r²SCAN", "starting_structure": "a calculated one from the Alexandria database"}, "values": {"magnetic_order": "ferrimagnetic", "kind_of_order_is_decided_in_this_method": true, "net_moment_μB_per_formula_unit": 7.94, "magnetisation_T": 0.52, "site_moments_μB": {"V": -1.66, "Mn": 4.16, "Pd1": 0.11, "Pd2": 0.2, "Pd3": 0.2, "Pd4": 0.14}, "spin_polarisation_at_fermi_level_percent": -40, "list_of_orders": [{"order": "the ground state's order (spins opposed in none of the Mn–Mn pairs at 3.88 Å and all of the Mn–V pairs at 3.91 Å)", "energy_meV_per_magnetic_atom": -44}, {"order": "spins opposed in none of the Mn–Mn pairs at 3.88 Å and half of the Mn–V pairs at 3.91 Å (1.2 μB on V)", "energy_meV_per_magnetic_atom": -23}, {"order": "spins opposed in 1/5 of the Mn–Mn pairs at 3.88 Å and half of the Mn–V pairs at 3.91 Å (1.0 μB on V)", "energy_meV_per_magnetic_atom": -15.0}, {"order": "parallel spins (1.1 μB on V)", "energy_meV_per_magnetic_atom": 0}, {"order": "spins opposed in all of the Mn–Mn pairs at 3.88 Å and none of the Mn–V pairs at 3.91 Å", "energy_meV_per_magnetic_atom": 14.3}]}, "ground_state": {"method": "r²SCAN", "program": "dft", "energy_above_hull_meV_per_atom": 6}, "notes_on_the_results": {"notes": ["By their coarse meshes of k-points, the list's energies can be several meV off.", "The polarisation is averaged over about 0.1 eV, and is negative since it favours the minority spin.", "Spins are parallel out to 3.89 Å, and opposed in all of the Mn–V pairs at 3.93 Å and in none of the Mn–Mn pairs at 5.47 Å.", "This is the lowest state found from 14 collinear starts. The list's distances and energies, per V or Mn atom, are from rougher runs with fewer k-points, on the structure relaxed from parallel spins. With the two compared states relaxed and with the full k-points, this state lies 37 meV per V or Mn atom below parallel spins. The list leaves out further states, from −11.1 up."]}}